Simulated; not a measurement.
{"formula": "Na2WO4", "space_group": "Fd-3m", "property": "relaxed structure and ground state", "method": {"name": "r²SCAN", "program": "VASP 6.6.1", "in_general": "The crystal is relaxed with density functional theory in VASP, a plane-wave PAW code, using r²SCAN, a meta-GGA functional, with spin. DFT starts from a learned potential's guess (PET-MAD or PET-OMat) where that lies near the starting structure, and from the starting structure too where the guess goes far. A few collinear magnetic orders are tried wherever a moment survives, and the relaxation keeps the starting symmetry unless such an order lowers it. All this is at 0 K, for perfectly ordered crystals, without zero-point energy, spin–orbit coupling, a Hubbard U or long-range dispersion forces. VASP gives the energies, forces and stresses, and our own optimiser moves the atoms and the cell, with the stress corrected for the finite cutoff."}, "structure": {"origin_choice": 2, "cell": {"a": 9.074}, "sites": [["Na", "16c", 0, 0, 0], ["W", "8b", 0.375, 0.375, 0.375], ["O", "32e", 0.2614, 0.2614, 0.2614]], "relaxed_in": "r²SCAN", "starting_structure": "a measured one from the Crystallography Open Database", "before_relaxation": {"space_group": "Fd-3m", "origin_choice": 2, "cell": {"a": 9.13}, "sites": [["Na", "16c", 0, 0, 0], ["W", "8b", 0.375, 0.375, 0.375], ["O", "32e", 0.2622, 0.2622, 0.2622]]}}, "values": {"volume_Å3_per_atom": 13.34, "density_g_per_cm3": 5.22, "formation_energy_eV_per_atom": -2.35, "cohesive_energy_eV_per_atom": 5.4, "band_gap_eV": 5.69, "least_direct_gap_eV": 5.73, "magnetic_order": "none"}, "measured": ["Measured at 298 K: a = 9.130 Å (Fortes, Acta Crystallographica E, 2015; COD 2240656). The relaxed volume is 1.8% smaller. In the measured cell, the relaxed fractional coordinates put every atom within 0.02 Å of its measured place."], "notes_on_the_results": {"notes": ["Relaxed Na₂WO₄: space group Fd-3m, 14 atoms in the primitive cell, 13.34 Å³ per atom, 5.22 g/cm³", "Neighbours: Na has 6 O at 2.38 Å [NaO₆ octahedron, angles 85 to 95°]. W has 4 O at 1.79 Å [WO₄ tetrahedron]. O has 1 W at 1.79 Å and 3 Na at 2.38 Å. The shortest Na–Na distance is 3.21 Å, Na–W 3.76 Å and W–W 3.93 Å.", "Formation energy: −2.350 eV per atom, from bcc Na (space group Im-3m), bcc W (space group Im-3m) and O₂ molecules.", "Cohesive energy: 5.40 eV per atom, from free atoms. The elements' own are Na 1.08, W 7.98, O 2.81. These all leave out spin–orbit coupling, which usually lowers a free atom's energy more than a bound one's, and so would probably lower the crystal's cohesive energy by up to about 0.05 eV per atom.", "Magnetism: no moments survive from a start with parallel spins.", "Band gap (r²SCAN): 5.69 eV, indirect, from Γ to a point near k = (0.6, 0, 0). The least direct gap is 5.73 eV, at Γ. Here k is in the reciprocal axes of the conventional cell."]}, "run_times": {"this_calculation": ["VASP, r²SCAN single point, 2 runs (14 atoms): 2.6 min (5×5×5 k-mesh) and 5.1 min (3×3×3 k-mesh, spin-polarised, light settings) on 4 vCPUs.", "The learned potential PET-OMat, finite-difference Hessian to precondition DFT's relaxation (14 atoms): 9 s on 4 vCPUs (AMD EPYC).", "VASP, r²SCAN relaxation (14 atoms, 3×3×3 k-mesh, 3 steps): 6.6 min on 4 vCPUs (AMD EPYC).", "VASP, r²SCAN single point with band energies (14 atoms, 4×4×4 k-mesh, bands at 41 k-points): 7.0 min on 4 vCPUs (AMD EPYC).", "Together these used 86 vCPU-minutes."]}}